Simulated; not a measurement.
{"formula": "Gd2YN3", "space_group": "P-3m1", "property": "optical response and colour of a metal", "method": {"name": "r²SCAN", "program": "dft", "known_error": "In our tests on 21 metals, its reflectance near 633 nm missed the measured one by 4 percentage points in the median, but by 19 to 28 in copper, TiN and AuAl₂, and in an earlier test by 38 in VN."}, "notes": ["The spectrum is that of independent particles, without local fields or spin–orbit coupling. The free electrons' damping isn't calculated, but taken as 0.1 eV. The transitions between bands are smeared by 0.1 eV, and their lifetimes, which would smooth peaks and dips, are left out.", "A reflectance is a flat surface's at normal incidence, and the colour is that of its mirror reflection in daylight. They and ε are means over polarisations. The film is free-standing and has that mean ε, and the sunlight is AM1.5G. The sphere is far smaller than the wavelength, and a value for a range is a mean over photon energy.", "These are the figures of the magnetic order that is given, and can change much with that order. The plasma energy and colour can be far off if the moments are false. r²SCAN misplaces the f levels of Gd, so the transitions from or to them are unreliable.", "The remaining notes are on the crystal's structure and ground state.", "r²SCAN can choose the wrong magnetic order in a metal."], "caution": "Some of these results are doubtful; see the notes after them.", "values": {"unscreened_plasma_energy_of_free_electrons_eV": null, "polarisation_of_plasmon_and_onset": "none, as they are those of the mean ε", "lowest_plasmon_eV": null, "interband_onset_eV": 0.36, "reflectance_percent": {"450 nm": 25, "550 nm": 26, "633 nm": 28, "650 nm": 28}, "permittivity_at_633_nm": {"ε1": 7.4, "ε2": 5.4}, "interband_ε2": {"0.5 eV": 4.5, "0.75 eV": 5.4, "1 eV": 4.7, "1.25 eV": 4.9, "1.5 eV": 5.6, "2 eV": 5.4, "3 eV": 4.9, "5 eV": 4.6}, "colour_CIELAB": {"L*": 59, "a*": 1, "b*": 2, "C*": 2}, "sunlight_absorbed_by_an_opaque_piece_percent": 72, "daylight_through_a_10_nm_film_percent": 57, "width_of_hyperbolic_range_eV": 0.0, "absorption_of_a_small_sphere_in_water_um2_per_um3": {"400 to 700 nm": 10, "700 to 1350 nm": 4.1}, "mean_interband_ε2_from_800_to_2500_nm": 5.1}, "structure": {"cell": {"a": 3.499, "c": 8.574}, "sites": [["Gd", "2d", "1/3", "2/3", 0.3319], ["Y", "1a", 0, 0, 0], ["N", "1b", 0, 0, 0.5], ["N", "2d", "1/3", "2/3", 0.8361]], "relaxed_in": "r²SCAN", "starting_structure": "a calculated one from the Open Quantum Materials Database"}, "ground_state": {"method": "r²SCAN", "program": "dft", "energy_above_hull_meV_per_atom": 3, "magnetic_order": "ferromagnetic", "kind_of_order_is_decided_in_this_method": false}, "notes_on_the_results": {"notes": ["In this method it is a semimetal, whose few free carriers depend on how the Fermi level is smeared. Their plasma energy comes out about 0.6 eV, which is too rough to count as a value, and the plasmon gets none either.", "Up to 8 eV, the mean ε₂ of the transitions between bands has local peaks of 5.6 at 0.7 eV and 5.6 at 1.6 eV. It first reaches 1 at 0.36 eV.", "The absorption of a small sphere of it in water has no strong, clear peak between 0.5 and 5 eV, but rises to 23 μm² per μm³ by 5 eV. The sphere's plasmon needs ε₁ near −3.5 and a small ε₂.", "The remaining notes are on the crystal's structure and ground state.", "The magnetic order is undecided, since the lowest states are too close to rank with confidence.", "The gap depends on the order: in r²SCAN and on the same k-points, another state, with opposed spins and no net moment, has a gap of 0.27 eV.", "The ground state's bands, in r²SCAN, touch or overlap only slightly, and that functional can close a real gap."]}, "run_times": {"this_property": ["r²SCAN single point with independent-particle optics (6 atoms, 1,152 k-points, 97 bands, k·p interpolation between the k-points, spin-polarised): 2.2 min on 4 vCPUs (Intel Xeon)."]}}